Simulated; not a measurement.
{"formula": "C8H4N2", "space_group": "Pmn2_1", "property": "refractive index and optical absorption", "method": {"name": "r²SCAN+rVV10 by independent particles, moved to HSE06's gap, without excitons, local fields, phonons or spin–orbit coupling", "program": "dft", "known_error": "In our tests on three crystals of molecules or rare-gas atoms the refractive index was 6 to 9% too high, partly because their relaxed cells are denser than the measured ones."}, "notes": ["Local fields, which are strong in a molecule or a molecular ion, would lower the index most along its bonds, and can halve the birefringence.", "The onsets rest on HSE06's gap, which is too narrow in such crystals, and leave out excitons, which lower a real edge and so take back much of that error, or reverse it. In our two tests, that gap lay 0.3 and 0.4 eV above the measured edge of absorption.", "Coordinates of k are in the reciprocal axes of the conventional cell.", "The remaining notes are on the crystal's structure and ground state.", "In a crystal of molecules, the gap in r²SCAN+rVV10 was typically 35 to 45% narrower than by G₀W₀ in our tests."], "values": {"refractive_index_at_long_wavelengths": 1.82, "electronic_permittivity": 3.31, "refractive_index_at_589_nm": 1.88, "refractive_index_at_589_nm_by_polarisation": {"along a": 1.93, "along b": 1.65, "along c": 2.05}, "birefringence_at_long_wavelengths": 0.362, "birefringence_at_589_nm": 0.407, "abbe_number": 17, "onset_of_direct_absorption_at_1_per_μm_eV": 4.41, "onset_above_band_gap_eV": 0.12, "onset_of_direct_absorption_at_10_per_μm_eV": 4.42, "direct_absorption_at_589_nm_per_μm": 0, "efficiency_of_an_ideal_solar_cell_0.5_μm_thick_by_direct_absorption_percent": 0.0}, "structure": {"cell": {"a": 12.434, "b": 3.718, "c": 6.885}, "sites": [["C", "4b", 0.056, 0.0758, 0], ["C", "4b", 0.0568, 0.8054, 0.3176], ["C", "4b", 0.1126, 0.9406, 0.1578], ["C", "4b", 0.1141, 0.665, 0.4791], ["H", "4b", 0.0997, 0.1837, 0.8771], ["H", "4b", 0.1995, 0.9379, 0.1588], ["N", "4b", 0.1604, 0.5492, 0.6108]], "relaxed_in": "r²SCAN+rVV10", "starting_structure": "a measured one from the Crystallography Open Database"}, "ground_state": {"method": "r²SCAN+rVV10", "program": "dft", "energy_above_hull_meV_per_atom": 322, "magnetic_order": "none"}, "notes_on_the_results": {"notes": ["Every transition is moved up by 0.73 eV, which makes the least direct gap 4.41 eV, as in HSE06. The band gap in HSE06 is 4.29 eV, and without phonons nothing is absorbed between the two.", "The transition across r²SCAN+rVV10's least direct gap, at a point near k = (0, 0, 0.4), is allowed: its Kane energy 2|p|²/m is 1.08 eV, as a mean over polarisations (0.00 along a, 0.00 along b and 3.2 along c). Another strong transition lies only 0.06 eV higher, and isn't counted.", "The polarisations' onsets lie close together: their spread, from where one reaches 1 per μm to where all do, is 0.02 eV.", "Up to 11 eV, the mean ε₂, smoothed by 0.1 eV, has peaks of 10 at 4.9 eV, 7.7 at 5.7 eV, 0.70 at 7.3 eV and 3.7 at 8.6 eV.", "The remaining notes are on the crystal's structure and ground state.", "Its volume ends 7% smaller than in the measured structure from which it began. The calculation leaves out thermal and zero-point expansion."]}, "run_times": {"this_property": ["HSE06 single point with band energies (28 atoms, 20 k-points, bands at 9 k-points): 18 s on 16 vCPUs (AMD EPYC).", "r²SCAN+rVV10 single point with independent-particle optics (28 atoms, 60 k-points, 30-point k-mesh for the optics, 120 bands, k·p interpolation between the k-points): 48 s on 4 vCPUs (AMD EPYC).", "r²SCAN+rVV10 single point with independent-particle optics (28 atoms, 60 k-points, 1 k-point for the optics, 45 empty bands): 40 s on 4 vCPUs (AMD EPYC).", "Together these used 11 vCPU-minutes."]}}